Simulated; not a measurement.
{"formula": "Ag2CdSiTeSe3", "space_group": "Cm", "property": "second-order optical susceptibility", "method": {"name": "r²SCAN perturbation theory to third order, for the electrons at low frequency with the ions held, on the structure from r²SCAN+rVV10", "program": "The DFT code, with our own scripts for the figures over directions", "known_error": "In our tests on CdTe, ZnGeP₂, GaAs and ZnO, whose gaps in r²SCAN are under 1.5 eV, the largest entries were 1.2, 1.2, 1.35 and 3.2 times those measured with infrared light (ZnO's by Zu et al., arXiv:2304.14532), and a smaller entry was far rougher."}, "notes": ["The response has local fields but no excitons, and keeps r²SCAN's own gap, which is about 0.7 eV on its k-mesh, though a mesh can miss the band edges.", "d is half of χ⁽²⁾, in Voigt's notation with x along a, y along b and z normal to both. Symmetry, and Kleinman's at low frequency, gives the entries that aren't listed, and all change sign in the inverted crystal.", "A powder's d is Kurtz and Perry's root mean square over orientations, which ignores phase matching. The largest d is a size, without its sign.", "The values leave out spin–orbit coupling.", "The remaining notes are on the crystal's structure and ground state.", "r²SCAN+rVV10 puts Cu's and Ag's filled d levels too high, so such a compound's gap is typically 0.6 to 1.1 eV too narrow, and can close."], "values": {"powder_d_pm_per_V": 43.1, "largest_d_with_pump_and_harmonic_polarised_alike_pm_per_V": 102, "light_polarised_for_that_d": "at θ = 52° from z and φ = 0° from x", "d_pm_per_V": {"d31": 49.9, "d11": 34.1, "d13": 27.7, "d33": 14.6, "d32": -12.1, "d12": 6.45}, "refractive_indices_for_light_polarised": {"along b": 2.747, "at θ = 49° from z and φ = 180° from x": 2.765, "at θ = 41° from z and φ = 0° from x": 2.833}, "miller_ratio_pm_per_V": 0.141}, "structure": {"cell": {"a": 8.453, "b": 8.272, "c": 7.328, "beta": 124.04}, "sites": [["Ag", "4b", 0, 0.2284, 0], ["Cd", "2a", 0.4725, 0, 0.4823], ["Si", "2a", 0.965, 0, 0.4795], ["Te", "2a", 0.3234, 0, 0.7419], ["Se", "2a", 0.8543, 0, 0.7006], ["Se", "4b", 0.3675, 0.2787, 0.2518]], "relaxed_in": "r²SCAN+rVV10", "starting_structure": "a calculated one from the Open Quantum Materials Database"}, "ground_state": {"method": "r²SCAN+rVV10", "program": "dft", "energy_above_hull_meV_per_atom": 62, "magnetic_order": "none"}, "notes_on_the_results": {"notes": ["Miller's ratio is the powder's d over the cube of the mean linear susceptibility. The run bounds its own numerical error at 0.06 pm/V in an entry of d."]}, "run_times": {"this_property": ["r²SCAN DFPT Raman tensors and χ⁽²⁾ with their ground state (8 atoms, 4×4×4 k-mesh, 294-point k-mesh for the density and further k-points of its own for the field's response): 19 min on 16 vCPUs (AMD EPYC)."]}}